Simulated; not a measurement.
{"formula": "LiNpCl5", "space_group": "C2/c", "property": "relaxed structure and formation energy", "method": {"name": "r²SCAN+rVV10", "program": "dft", "known_error": "On compounds of Pa to Cm in our tests, with or without rVV10, it missed over 50 measured formation enthalpies by 0.07 to 0.08 eV per atom and 147 volumes by 2.2% on average."}, "notes": ["A learned potential took the relaxation's first steps, and DFT finished it. No distortion of lower symmetry was looked for, except any that an order of spins or orbitals brings, so the crystal may be unstable against one.", "The values with spin–orbit coupling rest on a further run, with no atom moved and the spins started along c. All the others leave it out. With Pa to Cm we haven't tested the coupling's effect on the formation energy against measurement, and it can differ much between functionals and between programs.", "The hull is built from a list of measured and predicted phases of these elements, in the same method. Most of those were relaxed by a learned potential and then loosely by DFT, which in a few left the potential's cell as it was.", "In our tests the cohesive energies of Th to Cm missed by up to 1 eV per atom.", "A label such as Cl1 counts that element's sites, in the structure's order.", "The formation energy is relative to bcc Li, α-Np and Cl₂ molecules.", "Our list of phases has no other structure of this formula, so none was compared.", "A partly filled 5f shell has several states in r²SCAN, and a calculation can end in one that is up to 0.1 eV per atom above the lowest, with another gap and another ranking of the magnetic orders.", "The moments on neptunium are the spins alone, without the orbital moment, which opposes the spin and is usually as large or larger. The real moments on neptunium, and their order, may be quite different, or they may vanish.", "Neptunium has no stable isotope, so this crystal is radioactive.", "With spin–orbit coupling a gap in r²SCAN+rVV10 is usually too narrow, so it needn't be nearer the real one than the gap without.", "r²SCAN+rVV10 can choose the wrong magnetic order, or give one to a crystal that really has none."], "caution": "Some of these results are doubtful; see the notes after them.", "structure": {"cell": {"a": 10.145, "b": 8.986, "c": 10.083, "beta": 118.38}, "sites": [["Li", "4e", 0, 0.148, 0.25], ["Np", "4c", 0.25, 0.25, 0], ["Cl", "4e", 0, 0.6695, 0.25], ["Cl", "8f", 0.1194, 0.3133, 0.1576], ["Cl", "8f", 0.1666, -0.024, 0.9731]], "relaxed_in": "r²SCAN+rVV10", "before_relaxation": {"source": "a calculated one from the Alexandria database", "space_group": "C2/c", "cell": {"a": 10.323, "b": 10.063, "c": 10.026, "beta": 118.81}, "sites": [["Li", "4e", 0, 0.1278, 0.25], ["Np", "4c", 0.25, 0.25, 0], ["Cl", "4e", 0, 0.6721, 0.25], ["Cl", "8f", 0.1224, 0.2848, 0.164], ["Cl", "8f", 0.17, 0.0036, 0.9607]]}}, "values": {"formation_energy_eV_per_atom": -2.127, "energy_above_hull_meV_per_atom": 47, "cohesive_energy_eV_per_atom": 4.0, "band_gap_eV": 1.45, "gap_is_direct": true, "least_direct_gap_eV": 1.45, "density_g_per_cm3": 3.46, "volume_Å3_per_atom": 28.88, "magnetic_order": "ferromagnetic", "kind_of_order_is_decided_in_this_method": false, "net_moment_μB_per_formula_unit": 3.0, "formation_energy_with_spin_orbit_eV_per_atom": -2.123, "band_gap_with_spin_orbit_eV": 1.34, "dimensions_of_bonding": 3, "is_polar": false, "nearest_neighbours_Å": {"Li–Cl": 2.35, "Np–Cl": 2.57}, "neighbours": {"Li": "4 Cl (2 at 2.35 and 2 at 2.37 Å) [LiCl₄ tetrahedron, angles 101 to 124°]", "Np": "6 Cl (2 at 2.57, 2 at 2.58 and 2 at 2.69 Å) [NpCl₆ octahedron]", "Cl1": "2 Np at 2.69 Å (149° apart)", "Cl2": "1 Li at 2.37 Å and 1 Np at 2.57 Å", "Cl3": "1 Li at 2.35 Å and 1 Np at 2.58 Å"}, "lowest_mixture_of_other_formulas": [{"formula": "Li2NpCl6", "space_group": "P-31m", "share_of_atoms": 0.643, "formation_energy_eV_per_atom": -2.167, "structure_is_by_analogy": true}, {"formula": "NpCl4", "space_group": "I4_1/a", "share_of_atoms": 0.357, "formation_energy_eV_per_atom": -2.186, "structure_is_by_analogy": true}], "energy_above_that_mixture_meV_per_atom": 47}, "notes_on_the_results": {"notes": ["The lowest orders that were compared lie within 1 meV per magnetic atom of each other, so in this method the crystal would order only below about 10 K, if at all, unless other pairs of spins couple more strongly.", "Through its 4 Cl, Li shares corners with 4 Np. Through its 6 Cl, Np shares corners with 4 Li and 2 Np (Np–Cl–Np 149°).", "The NpCl₄ in the mixture lies 5 meV per atom below a measured form, which is in space group I4_1/amd (COD 4031207).", "The magnetic order is undecided, since the lowest states are too close to rank with confidence.", "The gap depends on the order: in r²SCAN+rVV10 and on the same k-points, another state, with opposed spins and no net moment, has a gap that is 0.09 eV wider.", "The band gap is direct, at the zone-boundary point k = (0, 1, 0). Both edges of the gap belong to the majority spin. The conduction bands are as low at the zone-boundary point k = (0.5, 0.5, −0.5), to within 0.01 eV. r²SCAN puts the filled 5f levels of neptunium too high and the empty ones too low, so the real gap may be much wider than r²SCAN's, as it was by 1.5 to 2 eV in our tests of three dioxides. Here k is in the reciprocal axes of the conventional cell."]}, "run_times": {"relaxation_and_ground_state": ["The learned potential PET-OMat, first guess at the structure, which DFT may not use (14 atoms): 10 s on 4 vCPUs (AMD EPYC).", "r²SCAN+rVV10 single point, 19 runs (spin-polarised): from 31 s (14 atoms, 30 k-points, light settings) to 4.8 min (28 atoms, 60 k-points) on 16 vCPUs, summing to 27 min.", "r²SCAN+rVV10 single point (14 atoms, 30 k-points, light settings): 97 s on 4 vCPUs (Intel Xeon).", "r²SCAN+rVV10 relaxation, 2 runs (14 atoms, 30 k-points, spin-polarised): 76 s (2 steps) and 6.0 min (10 steps) on 16 vCPUs (Intel Xeon).", "r²SCAN+rVV10 single point with band energies, 3 runs (14 atoms, spin-polarised): from 70 s (18 k-points, bands at 16 k-points) to 1.8 min (120 k-points, bands at 13 k-points) on 16 vCPUs (Intel Xeon), summing to 4.7 min.", "r²SCAN+rVV10+SOC single point with band energies, 2 runs (14 atoms, 18 k-points): 2.9 min (bands at 16 k-points) and 13 min (with a search for the band edges over many further k-points) on 16 vCPUs (Intel Xeon).", "Together these used 15 vCPU-hours."]}}